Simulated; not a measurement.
{"formula": "FeC3O3S", "space_group": "P-1", "property": "magnetic ground state among collinear orders", "method": {"name": "r²SCAN+rVV10", "program": "dft", "known_error": "On insulators without a U in our tests, it told rightly whether a magnet has a net moment or is an antiferromagnet in 124 of 135, missed measured ordered moments by 0.4 μB on average, and gave an order to 9 of 22 that really have none. Its competing phases and elements may have used any of our builds. Put on one zero, their energies agreed within 0.13 meV per atom in nine of ten, but about one magnetic run in fifty ended in another state."}, "notes": ["In a crystal of molecules, the gap in r²SCAN+rVV10 was typically 35 to 45% narrower than by G₀W₀ in our tests."], "structure": {"cell": {"a": 6.332, "b": 7.516, "c": 11.309, "alpha": 85.02, "beta": 75.06, "gamma": 78.67}, "sites": [["Fe", "2i", 0.1383, 0.0079, 0.2242], ["Fe", "2i", 0.2945, 0.6778, 0.2652], ["C", "2i", 0.0443, 0.5971, 0.3255], ["C", "2i", 0.104, 0.2147, 0.1382], ["C", "2i", 0.1401, 0.0131, 0.7124], ["C", "2i", 0.1652, 0.1019, 0.3553], ["C", "2i", 0.3468, 0.7048, 0.4081], ["C", "2i", 0.4692, 0.4656, 0.2309], ["O", "2i", 0.0811, 0.3525, 0.0864], ["O", "2i", 0.119, 0.4565, 0.6392], ["O", "2i", 0.1792, 0.1665, 0.4405], ["O", "2i", 0.32, 0.0315, 0.6705], ["O", "2i", 0.3804, 0.7235, 0.5005], ["O", "2i", 0.4212, 0.6741, 0.7901], ["S", "2i", 0.2429, 0.7937, 0.0834], ["S", "2i", 0.4843, 0.8719, 0.1435]], "relaxed_in": "r²SCAN+rVV10", "starting_structure": "a measured one from the Crystallography Open Database"}, "values": {"magnetic_order": "none", "kind_of_order_is_decided_in_this_method": true, "net_moment_μB_per_formula_unit": 0.0}, "ground_state": {"method": "r²SCAN+rVV10", "program": "dft", "energy_above_hull_meV_per_atom": 300}, "notes_on_the_results": {"notes": ["Its volume ends 7% smaller than in the measured structure from which it began. The calculation leaves out thermal and zero-point expansion.", "No lower state came from starting with parallel or opposed spins."]}}